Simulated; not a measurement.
{"formula": "Ca2MoO5", "space_group": "C2", "property": "second-order optical susceptibility", "method": {"name": "r²SCAN perturbation theory to third order, for the electrons at low frequency with the ions held", "program": "The DFT code, with our own scripts for the figures over directions", "known_error": "In our tests on 17 crystals with gaps over 1.5 eV in r²SCAN, a main entry was typically 15% from the one measured with infrared light and at worst 3 times it, in NaNO₂, and small entries were far rougher."}, "notes": ["The response has local fields but no excitons, and keeps r²SCAN's own gap, which is about 3.4 eV on its k-mesh, though a mesh can miss the band edges.", "d is half of χ⁽²⁾, in Voigt's notation with x along a, y along b and z normal to both. Symmetry, and Kleinman's at low frequency, gives the entries that aren't listed, and all change sign in the inverted crystal.", "A powder's d is Kurtz and Perry's root mean square over orientations, which ignores phase matching. The largest d is a size, without its sign.", "Miller's ratio is the powder's d over the cube of the mean linear susceptibility.", "The remaining notes are on the crystal's structure and ground state.", "In a wide-gap oxide of Ti, V, Nb, Ta, Mo or W, the gap in r²SCAN is typically 0 to 15% below the measured edge of absorption, by our tests."], "structure": {"cell": {"a": 10.414, "b": 4.339, "c": 6.45, "beta": 124.41}, "sites": [["Ca", "4c", 0.1963, 0, 0.7431], ["Mo", "2a", 0, 0.0648, 0], ["O", "2a", 0, 0.4727, 0], ["O", "4c", 0.0454, 0.9758, 0.318], ["O", "4c", 0.2134, 0.9985, 0.1276]], "relaxed_in": "r²SCAN", "starting_structure": "a calculated one from the Alexandria database"}, "values": {"powder_d_pm_per_V": 2.1, "largest_d_with_pump_and_harmonic_polarised_alike_pm_per_V": 4.26, "light_polarised_for_that_d": "along b", "d_pm_per_V": {"d22": 4.26, "d16": -1.74, "d23": -1.71, "d14": 0.31}, "refractive_indices_for_light_polarised": {"along b": 1.819, "at θ = 36° from z and φ = 0° from x": 1.87, "at θ = 54° from z and φ = 180° from x": 1.957}, "miller_ratio_pm_per_V": 0.127}, "ground_state": {"method": "r²SCAN", "program": "dft", "energy_above_hull_meV_per_atom": 71, "magnetic_order": "none"}, "run_times": {"this_property": ["r²SCAN DFPT Raman tensors and χ⁽²⁾ with their ground state (8 atoms, 48 k-points, further k-points of its own for the field's response): 23 s on 16 vCPUs (AMD EPYC)."]}}